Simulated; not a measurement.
{"formula": "Ba2CaCu3F14", "space_group": "C2/c", "property": "band gap and magnetic moments under pressure", "method": {"name": "r²SCAN, from cells of slightly less and more volume with the shape and atoms relaxed, at 0 K", "program": "dft", "known_error": "In our tests of r²SCAN on nine mostly stiff crystals without moments, the gap's dE/d ln V was on average 1.0 eV from the measured one and its dE/dP 7 meV per GPa, though a soft crystal's error per GPa can be many times that, and those tests say nothing of a magnet's slopes."}, "notes": ["The remaining notes are on the crystal's structure and ground state.", "r²SCAN can choose the wrong magnetic order, or give one to a crystal that really has none."], "caution": "The crystal's structure or ground state is in some doubt; see the notes after the results.", "structure": {"cell": {"a": 13.589, "b": 5.303, "c": 14.627, "beta": 92.18}, "sites": [["Ba", "8f", 0.1947, 0.4489, 0.1183], ["Ca", "4e", 0, 0.9211, 0.25], ["Cu", "4a", 0, 0, 0], ["Cu", "8f", 0.1182, 0.4831, 0.3765], ["F", "8f", 0.0118, 0.4421, 0.6591], ["F", "8f", 0.0593, 0.0514, 0.1158], ["F", "8f", 0.081, 0.2938, 0.4809], ["F", "8f", 0.128, 0.1979, 0.2978], ["F", "8f", 0.1191, 0.2215, 0.9526], ["F", "8f", 0.1602, 0.3037, 0.7792], ["F", "8f", 0.2513, 0.0601, 0.5815]], "relaxed_in": "r²SCAN", "starting_structure": "a calculated one from the Materials Project"}, "values": {"gap_slope_with_pressure_meV_per_GPa": -16.6, "gap_slope_with_log_volume_eV": 1.16, "least_direct_gap_slope_with_log_volume_eV": 1.19, "log_moment_slope_with_log_volume": 0.01, "hydrostatic_bulk_modulus_GPa": 69.9}, "ground_state": {"method": "r²SCAN", "program": "dft", "energy_above_hull_meV_per_atom": 0, "band_gap_eV": 0.46, "magnetic_order": "antiferromagnetic"}, "notes_on_the_results": {"notes": ["With 2% less and more volume (steps of 0.02 in ln V), and the shape and atoms relaxed, in the same magnetic order, the pressure changes by +1.49 and −1.31 GPa, which is a bulk modulus of 69.9 GPa. Each 1% of volume changes a by 0.38%, b by 0.29% and c by 0.32%, and the angles too.", "The r²SCAN gap changes by −21 meV when squeezed and by +25 meV when stretched, so dE/d ln V is 1.16 eV and dE/dP is −16.6 meV per GPa.", "The least direct gap changes by −21 meV when squeezed and by +26 meV when stretched, so its dE/d ln V is 1.19 eV and its dE/dP is −17.0 meV per GPa.", "The integral of the spin density's size, which is 0.25 μB per atom, changes by −0.03% when squeezed and by +0.01% when stretched, so d ln m/d ln V is 0.01.", "The remaining notes are on the crystal's structure and ground state.", "Without a U, the gap in r²SCAN of a compound with moments on an open d shell can be several times too narrow."]}, "run_times": {"this_property": ["r²SCAN relaxation in a fixed cell, 9 runs (80 atoms, 40 k-points, spin-polarised): from 2.8 min (4 steps) to 10 min (5 steps) on 16 vCPUs, summing to 62 min.", "r²SCAN single point with band energies, 3 runs (80 atoms, 40 k-points, bands at 47 k-points, spin-polarised): 4.4 to 6.8 min each on 16 vCPUs (Intel Xeon), summing to 17 min.", "Together these used 21 vCPU-hours."]}}